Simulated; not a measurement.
{"formula": "Ti2Ta3Ge3", "space_group": "P6_3/mcm", "property": "optical response and colour of a metal", "method": {"name": "r²SCAN", "program": "dft", "known_error": "In our tests on 21 metals, its reflectance near 633 nm missed the measured one by 4 percentage points in the median, but by 19 to 28 in copper, TiN and AuAl₂, and in an earlier test by 38 in VN."}, "notes": ["The spectrum is that of independent particles, without local fields or spin–orbit coupling. The free electrons' damping isn't calculated, but taken as 0.1 eV. The transitions between bands are smeared by 0.1 eV, and their lifetimes, which would smooth peaks and dips, are left out.", "A reflectance is a flat surface's at normal incidence, and the colour is that of its mirror reflection in daylight. They and ε are means over polarisations. The film is free-standing and has that mean ε, and the sunlight is AM1.5G. The sphere is far smaller than the wavelength, and a value for a range is a mean over photon energy. The dip is the lowest clear local minimum from 390 to 750 nm, and its place is only rough.", "The lowest plasmon is taken as the first energy at which ε₁ rises through zero with an ε₂ under 2, or under 5 if that zero is sharp. The strongest peak of energy loss can lie far higher. Over 8 eV ε₁ often grazes zero, so the plasmon can be many eV wide, and another zero could have counted. Its energy hasn't been tested against measurement."], "values": {"unscreened_plasma_energy_of_free_electrons_eV": 2.9, "least_unscreened_plasma_energy_over_polarisations_eV": 1.98, "polarisation_of_plasmon_and_onset": "along c", "lowest_plasmon_eV": 20.09, "interband_onset_eV": null, "reflectance_percent": {"450 nm": 48, "550 nm": 55, "633 nm": 50, "650 nm": 50}, "permittivity_at_633_nm": {"ε1": 11, "ε2": 21}, "dip_in_reflectance": {"wavelength_nm": 390, "reflectance_percent": 41}, "interband_ε2": {"0.5 eV": 60, "0.75 eV": 38, "1 eV": 27, "1.25 eV": 21, "1.5 eV": 18, "2 eV": 22, "3 eV": 14, "5 eV": 11}, "colour_CIELAB": {"L*": 78, "a*": -5, "b*": 5, "C*": 7}, "sunlight_absorbed_by_an_opaque_piece_percent": 47, "daylight_through_a_10_nm_film_percent": 19, "width_of_hyperbolic_range_eV": 0.0, "absorption_of_a_small_sphere_in_water_um2_per_um3": {"400 to 700 nm": 12, "700 to 1350 nm": 5.2}, "mean_interband_ε2_from_800_to_2500_nm": 30}, "structure": {"cell": {"a": 7.575, "c": 5.173}, "sites": [["Ti", "4d", "1/3", "2/3", 0], ["Ta", "6g", 0.231, 0, 0.25], ["Ge", "6g", 0.5967, 0, 0.25]], "relaxed_in": "r²SCAN", "starting_structure": "a guess, made by putting other elements into another crystal's structure, and relaxing or resizing it with learned potentials"}, "ground_state": {"method": "r²SCAN", "program": "dft", "energy_above_hull_meV_per_atom": 30, "magnetic_order": "none"}, "notes_on_the_results": {"notes": ["The free electrons' plasma energy is 2.90 eV (2.0 across c and 4.2 along c). The plasmon is given for light polarised along c, where the crystal conducts best. That polarisation's ε₁ first rises through zero at 1.27 eV, but with an ε₂ of 19 that is too damped to count as a plasmon. The lowest zero that is sharp, or has little loss, is the plasmon at 20.09 eV.", "Up to 8 eV, the mean ε₂ of the transitions between bands has local peaks of 26 at 2.2 eV and 12 at 7.1 eV. For light polarised along c, the ε₂ of the transitions between bands is already over 1 at 0.3 eV, the lowest energy that is looked at, so no onset is given. A clear window, in which it stays under 1 just above the plasmon, is looked for only where the plasmon lies under 5 eV.", "At 633 nm, depending on the polarisation, it reflects 48% across c and 53% along c, a contrast of 6 points by the unrounded values.", "The absorption of a small sphere of it in water has no strong, clear peak between 0.5 and 5 eV, but rises to 45 μm² per μm³ by 5 eV. The sphere's plasmon needs ε₁ near −3.5 and a small ε₂.", "From 3.64 eV to 6.03 eV, ε₁ is negative for one polarisation and positive for another, and that is the widest of several such stretches. But to count as hyperbolic it has to be larger in size than ε₂ in both, and no such range is 0.05 eV wide. Within that stretch it comes nearest at 4.65 eV, where ε is 2.2 + 13i across c and −2.0 + 12i along c."]}, "run_times": {"this_property": ["r²SCAN single point with independent-particle optics (16 atoms, 324 k-points, 234 bands, k·p interpolation between the k-points): 2.5 min on 4 vCPUs (AMD EPYC)."]}}